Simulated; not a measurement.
{"formula": "Na8TiP4", "space_group": "Fd-3m", "property": "spin–orbit splittings at the band edges", "method": {"name": "r²SCAN with spin–orbit coupling", "program": "dft", "known_error": "In our tests on 11 semiconductors with no atom heavier than tellurium, r²SCAN's split-off energies were typically 5% under the measured ones (in Carrier and Wei, arXiv:cond-mat/0403409), while its gaps are usually too narrow, and its spin splittings have had only one test against measurement (Sakano et al., arXiv:1205.3005)."}, "notes": ["The bands, and so the gap, were made self-consistent with spin–orbit coupling, with no atom moved.", "The crystal has an inversion, which with time reversal keeps every level twofold, so no band's spins are split.", "Coordinates of k are in the reciprocal axes of the conventional cell.", "The remaining notes are on the crystal's structure and ground state.", "The gap in r²SCAN is typically 20 to 30% too narrow, by our tests."], "structure": {"origin_choice": 2, "cell": {"a": 13.389}, "sites": [["Na", "16c", 0, 0, 0], ["Na", "48f", 0.4044, 0.125, 0.125], ["Ti", "8a", 0.125, 0.125, 0.125], ["P", "32e", 0.229, 0.229, 0.229]], "relaxed_in": "r²SCAN", "starting_structure": "a guess, made by putting other elements into another crystal's structure, and relaxing or resizing it with learned potentials"}, "values": {"r²SCAN_gap_without_the_coupling_eV": 1.73, "r²SCAN_gap_with_the_coupling_eV": 1.72, "valence_top_at": "Γ", "conduction_bottom_at": "near k = (0.67, 0.67, 0)", "valence_split_off_energy_eV": 0.023, "valence_spin_splitting_meV": 0, "valence_spin_splitting_coefficient_α_eV_Å": 0, "conduction_spin_splitting_meV": 0, "conduction_spin_splitting_coefficient_α_eV_Å": 0}, "ground_state": {"method": "r²SCAN", "program": "dft", "energy_above_hull_meV_per_atom": 0, "magnetic_order": "none"}, "notes_on_the_results": {"notes": ["Without the coupling, the valence edge at Γ is a threefold level. With it, the edge there is fourfold, counting spins, and a twofold level lies 23 meV lower, which is the split-off energy.", "Without the coupling, the conduction edge isn't a threefold level that lies clear of the other bands, so it gets no split-off energy."]}, "run_times": {"this_property": ["r²SCAN+SOC single point with band energies (26 atoms, 16 k-points, with a search for the band edges over many further k-points): 17 s on 16 vCPUs (Intel Xeon)."]}}